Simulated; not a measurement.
{"formula": "Ba4Hf3O10", "space_group": "I4/mmm", "property": "elastic stiffness", "method": {"name": "r²SCAN, from the stresses under strains of about 1% with the atoms relaxed, at 0 K", "program": "dft", "known_error": "In our tests of r²SCAN on semiconductors and insulators without moments, the bulk modulus was typically 6% from the measured one (167 crystals), and the shear modulus 4%, mostly too high (57)."}, "notes": ["The constants are the independent ones, in Voigt's notation, with x along a and y in the plane of a and b.", "The first three moduli are a polycrystal's, as Hill's means of Reuss's and Voigt's bounds, and they give the sound speeds and the Debye temperature. The hydrostatic bulk modulus is a single crystal's, in the limit of zero pressure. The minimum conductivity is Cahill's estimate of what vibrations alone would carry in the same solid fully disordered, at high temperature, and isn't the crystal's.", "An elastically stable crystal can still have unstable vibrations.", "The values leave out spin–orbit coupling.", "The remaining notes are on the crystal's structure and ground state.", "The gap in r²SCAN is typically 20 to 30% too narrow, by our tests."], "values": {"bulk_modulus_GPa": 143, "shear_modulus_GPa": 81.8, "young_modulus_GPa": 206, "poisson_ratio": 0.26, "elastically_stable": true, "elastic_constants_GPa": {"C11": 294, "C12": 73.4, "C13": 75.7, "C33": 253, "C44": 64.0, "C66": 85.5}, "density_g_per_cm3": 7.86, "hydrostatic_bulk_modulus_GPa": 143, "bulk_modulus_bounds_GPa": [143, 143], "shear_modulus_bounds_GPa": [79.9, 83.8], "universal_anisotropy_index": 0.25, "bulk_over_shear_modulus": 1.75, "young_moduli_along_x_y_z_GPa": [262, 262, 222], "linear_compressibilities_along_x_y_z_per_TPa": [2.18, 2.18, 2.65], "longitudinal_sound_speed_km_per_s": 5.66, "transverse_sound_speed_km_per_s": 3.23, "mean_sound_speed_km_per_s": 3.59, "debye_temperature_K": 428, "minimum_lattice_thermal_conductivity_W_per_m_K": 1.1}, "structure": {"cell": {"a": 4.175, "c": 30.162}, "sites": [["Ba", "4e", 0, 0, 0.2963], ["Ba", "4e", 0, 0, 0.4313], ["Hf", "2a", 0, 0, 0], ["Hf", "4e", 0, 0, 0.1394], ["O", "4c", 0, 0.5, 0], ["O", "4e", 0, 0, 0.0693], ["O", "4e", 0, 0, 0.2082], ["O", "8g", 0, 0.5, 0.1386]], "relaxed_in": "r²SCAN", "starting_structure": "a calculated one from the Alexandria database"}, "ground_state": {"method": "r²SCAN", "program": "dft", "energy_above_hull_meV_per_atom": 0, "magnetic_order": "none"}, "run_times": {"this_property": ["r²SCAN relaxation in a fixed cell for the elastic constants, 5 runs (17 atoms, 81 k-points): from 13 s (4 steps) to 57 s (9 steps) on 16 vCPUs, summing to 3.0 min."]}}